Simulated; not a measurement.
{"formula": "NaAgCuF6", "space_group": "P4_2nm", "property": "electric field gradients and quadrupole couplings", "method": {"name": "r²SCAN+U (U = 3 eV on Cu)", "program": "dft", "known_error": "In our tests on 74 crystals, none a known magnet or with a U, 83 quadrupole couplings lay typically 10% from the measured ones, but small ones can be far off, and in four salts with nearly degenerate d orbitals Fe's Mössbauer splittings were mostly 1.6 to 3 times too large."}, "notes": ["The gradients are for atoms at rest. Vzz is the tensor's principal value of largest size. A coupling is the size of eQVzz/h, for the isotope's tabulated quadrupole moment Q (Stone, IAEA, INDC(NDS)-0833, 2021). A site's number counts its element's sites in the structure's order.", "The gradients are those of the magnetic state, whose order, uneven filling of the orbitals or slight distortion can give a site a gradient or an asymmetry that the structure's symmetry forbids. Where it makes a site's atoms differ, the largest is given. An NQR line leaves out the hyperfine field of that order, which would split it.", "The remaining notes are on the crystal's structure and ground state.", "r²SCAN+U can choose the wrong magnetic order, or give one to a crystal that really has none.", "Where Cu is beyond divalent, the gap and the moments can be false: r²SCAN with a U gave both to LaCuO₃, whose films are paramagnetic metals (Wang et al., arXiv:2504.07369, 2025)."], "caution": "The crystal's structure or ground state is in some doubt; see the notes after the results.", "values": {"sites": {"Na": {"Vzz_1e21_V_per_m2": -0.77, "asymmetry": 0.46, "isotope": "23Na", "quadrupole_coupling_size_MHz": 1.93, "highest_NQR_line_MHz": 1.0}, "Ag": {"Vzz_1e21_V_per_m2": 25.3, "asymmetry": 0.19}, "Cu": {"Vzz_1e21_V_per_m2": -2.19, "asymmetry": 0.59, "Vzz_axis": "at right angles to c (towards a neighbouring F)", "isotope": "63Cu", "quadrupole_coupling_size_MHz": 11.6, "highest_NQR_line_MHz": 6.15}, "F1": {"Vzz_1e21_V_per_m2": 13.9, "asymmetry": 0.48}, "F2": {"Vzz_1e21_V_per_m2": 17.2, "asymmetry": 0.35}, "F3": {"Vzz_1e21_V_per_m2": 15.4, "asymmetry": 0.38}}}, "structure": {"cell": {"a": 4.823, "c": 9.902}, "sites": [["Na", "2a", 0, 0, 0], ["Ag", "2a", 0, 0, 0.3273], ["Cu", "2a", 0, 0, 0.6652], ["F", "4c", 0.1816, 0.1816, 0.5218], ["F", "4c", 0.195, 0.195, 0.8108], ["F", "4c", 0.2262, 0.2262, 0.1676]], "relaxed_in": "r²SCAN+U (U = 3 eV on Cu)", "starting_structure": "a calculated one from the Alexandria database"}, "ground_state": {"method": "r²SCAN+U", "program": "dft", "energy_above_hull_meV_per_atom": 64, "magnetic_order": "antiferromagnetic"}, "notes_on_the_results": {"notes": ["By Löwdin's projections, Cu's d orbitals hold 8.81 electrons, and dxy + dx²−y² − (dxz + dyz)/2 − dz² is +0.03, with z along the axis of Vzz. These counts move charge from anions to cations, so they compare only between sites with like neighbours, and to about 0.03 electron. A positive imbalance makes Vzz more positive, but uneven p orbitals, which aren't counted, often outweigh it.", "The remaining notes are on the crystal's structure and ground state.", "The electrons with a U may settle in several states, and this is the lowest that a search found in this cell.", "The crystal has moments on Ag, which has no U, and in our tests on such compounds the gap in r²SCAN+U was typically a third of HSE06's."]}, "run_times": {"this_property": ["r²SCAN+U single point with electric field gradients (18 atoms, 192 k-points, spin-polarised): 45 s on 16 vCPUs (Intel Xeon).", "r²SCAN+U single point (18 atoms, 192 k-points, spin-polarised): 43 s on 16 vCPUs (Intel Xeon).", "Together these used 23 vCPU-minutes."]}}